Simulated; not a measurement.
{"molecule": "GeMe3(SiMe3)", "what": "How trimethyl(trimethylsilyl)germane ionises, takes up an electron and breaks into ions, in the gas", "formula": "C6H18GeSi", "ligands": {"Me": "methyl", "SiMe3": "trimethylsilyl"}, "about": "Each species is calculated as one molecule in vacuum, in its lowest form found. Molecules are chosen to fill series, and some have never been made.", "series": ["The ions of MMe3(SiMe3), in the gas", "The ions of Ge(SiMe3)X3, in the gas", "The ions of GeMe3X, in the gas", "Ions by the loss of Me from MMe3(SiMe3), in the gas", "Ions by the loss of X from Ge(SiMe3)X3, in the gas", "Ions by the loss of Me from GeMe3X, in the gas", "Ions by the loss of SiMe3 from MMe3(SiMe3), in the gas", "Ions by the loss of SiMe3 from Ge(SiMe3)X3, in the gas", "Ions by the loss of X from GeMe3X, in the gas"], "method": {"program": "PySCF 2.15.1, with density fitting. Our own code converges most of its orbitals, by direct minimisation, moves the atoms, and does some of its sums in a faster order.", "structures": "Relaxed in ωB97X-D3(BJ) and def2-TZVP (def2-SVP on C and H past 12 atoms), with core potentials beyond Kr, and with diffuse s and p functions for an anion. Differences of its forces gave the harmonic vibrations. Hirshfeld's charges and spins rest on spherical, spin-restricted Hartree–Fock atoms in their ground configurations, with fractional fillings.", "search": "A neutral's shapes, conformers and spins were searched with the learned potential OrbMol-v2, and then with DFT. Each ion was relaxed in its likely spins, first in def2-SVP, from the neutral's structure, from forms that the potential proposed and, with up to 8 atoms, from stretched and bent ones. It's the lowest form that any start reached, even if its bonds changed. Other isomers weren't searched for, and may lie lower.", "energies": "Differences of single points on those structures, with all electrons and scalar relativity (X2C), in x2c-TZVPPall with diffuse s, p and d functions (on H, x2c-TZVPall with a diffuse s). Each electronic state is the lowest found in ωB97X-D3(BJ), and the other methods start from it. Open shells are unrestricted, and so is a singlet where that was found to lower it. The main method is ωB97M-V, whose VV10 term is added after convergence, and B2GP-PLYP is a double hybrid. Each species has the spin that is lowest in ωB97M-V, unless all three other functionals put another lower. PBE0, and r²SCAN more so, tend to spread a hole or an extra electron too widely, which makes such ions too stable. An anion counts only if it holds its electron, in ωB97M-V and at its own structure, since the energy of one that doesn't depends on the basis.", "shared_terms": "Every method's value includes the same spin–orbit shift, from two-component X2C with Boettger's screening, in a split-valence basis, with 30% exact and 70% non-collinear Slater exchange, whose spin part is scaled where a transition metal's spin would otherwise change. In tests that scaling itself lowered a state by up to 0.14 eV (2% of an ionisation energy), and which states had it isn't recorded. The shift can also miss much of a degenerate level's lowering, which matters most in small radicals of heavy metals. Adiabatic values and thresholds are for 0 K, with the same unscaled zero-point energies. Vertical ones have none. An affinity is positive where the anion lies below the neutral.", "neutrals_whose_search_was_refined_in_PBE0-D3(BJ)_in_dft": ["GeMe3(SiMe3)", "CH3", "GeMe3", "SiMe3"]}, "checks_against_measurements": ["On 58 measured vertical ionisation energies of main-group molecules (all closed-shell, and mostly halides, hydrides and organics), ωB97M-V is off by a mean of 0.14 eV (1.3%), which passes the limit of 3% that was set beforehand, as do its trends. It had no case like this one, so this counts as unchecked.", "On 34 measured adiabatic ionisation energies of main-group molecules (mostly small hydrides, halides and alkyls, and none of Ga, In, Sn or Zn), ωB97M-V is off by a mean of 0.16 eV (1.6%), which passes the limit of 3% that was set beforehand, as do its trends. It had no case like this one, so this counts as unchecked.", "On 16 measured thresholds of dissociative ionisation (of halomethanes, three hydrides and three carbonyls), ωB97M-V is off by a mean of 0.25 eV (2.1%), which passes the limit of 3% that was set beforehand, as do its trends. It had no case like this one, so this counts as unchecked.", "Vertical affinities and the other thresholds have no check of their own."], "check_of_the_search": "120 of these molecules, of up to 25 atoms, were drawn at random and calculated again from other starts, with twice the search. Of 63 main-group ones, 59 kept their ionisation energies and adiabatic affinity within 0.05 eV (about 0.5% of an ionisation energy), and in 1 a value changed by over 0.2 eV or only one search found the ion. Of 57 with a transition metal, 54 kept their ionisation energies and adiabatic affinity within 0.05 eV (about 0.5% of an ionisation energy), and in none a value changed by over 0.2 eV or only one search found the ion.", "check_in_a_second_code": "Psi4 1.11 repeated ωB97M-V's single points for 56 small molecules drawn at random, from its own first guess and with no search for the electronic state. Of 99 adiabatic ionisation energies and affinities, 88 agree within 0.02 eV (about 0.2% of an ionisation energy, or 1% of an affinity), and 9 differ by over 0.1 eV. In 8 of those Psi4's total energies are the higher, as they would be if it stopped in a higher state. The median difference is 0.3 meV. ", "ionisation": {"vertical_ionisation_energy": {"eV": {"ωB97M-V": 8.6, "PBE0-D3(BJ)": 8.39, "r²SCAN-D4": 8.28, "B2GP-PLYP-D3(BJ)": 8.56}, "agreement": "They agree on its sign, and span 0.32 eV (4% of ωB97M-V's).", "of_which_eV": {"spin–orbit": 0.0}}, "adiabatic_ionisation_energy": {"eV": {"ωB97M-V": 7.75, "PBE0-D3(BJ)": 7.57, "r²SCAN-D4": 7.5, "B2GP-PLYP-D3(BJ)": 7.7}, "agreement": "They agree on its sign, and span 0.25 eV (3% of ωB97M-V's).", "of_which_eV": {"zero-point": -0.01, "spin–orbit": 0.0}}, "the_ion's_relaxation_from_the_neutral's_structure_in_ωB97M-V_eV": -0.84, "the_orbital_that_is_emptied_in_ωB97M-V": {"percent_on": {"Ge 4p": 30, "Si 3p": 27, "C 2p": 24, "H 1s": 11}, "rms_radius_Å": 2.1, "without_that_electron_it_is_a": "doublet"}}, "attachment": {"notes": ["At the neutral's structure, GeMe3(SiMe3)⁻ isn't bound in these calculations, so no vertical affinity is given.", "No form of GeMe3(SiMe3)⁻ was found that holds its electron and lies less than 1 eV above GeMe3(SiMe3), in ωB97X-D3(BJ) and without zero-point energy."]}, "breaking": {"a_threshold_is": "The least energy that an electron has to bring, for two parts at rest in their lowest forms. An ion can appear later than that, since no barrier or rate of breaking is calculated, and attachment happens only at the molecule's resonances, which aren't calculated either. A negative threshold means that the step gives out energy. To break a bond into neutrals or an ion pair, an electron usually has to excite the molecule first, which can take several eV more than the energy given. Only the breaks that are listed were calculated, and another, such as one within a ligand or the loss of H2 or HX, may need less.", "breaks": [{"parts": [{"species": "GeMe2(SiMe3)", "name": "dimethyl(trimethylsilyl)germanium", "spins": {"GeMe2(SiMe3)": "doublet", "GeMe2(SiMe3)⁺": "singlet", "GeMe2(SiMe3)⁻": "singlet"}, "in_ωB97M-V_eV": {"adiabatic ionisation energy": 5.98, "adiabatic electron affinity": 1.37}}, {"species": "CH3", "name": "methyl radical", "spins": {"CH3": "doublet", "CH3⁺": "singlet", "CH3⁻": "singlet"}, "in_ωB97M-V_eV": {"adiabatic ionisation energy": 9.74, "adiabatic electron affinity": 0.05}}], "thresholds": [{"bond dissociation energy at 0 K": "GeMe3(SiMe3) → GeMe2(SiMe3) + CH3", "eV": {"ωB97M-V": 3.27, "PBE0-D3(BJ)": 3.18, "r²SCAN-D4": 2.99, "B2GP-PLYP-D3(BJ)": 3.23}, "agreement": "They agree on its sign, and span 0.28 eV (9% of ωB97M-V's).", "of_which_eV": {"zero-point": -0.2, "spin–orbit": 0.0}}, {"dissociative ionisation": "e⁻ + GeMe3(SiMe3) → GeMe2(SiMe3)⁺ + CH3 + 2 e⁻", "eV": {"ωB97M-V": 9.25, "PBE0-D3(BJ)": 9.2, "r²SCAN-D4": 9.11, "B2GP-PLYP-D3(BJ)": 9.24}, "agreement": "They agree on its sign, and span 0.14 eV (2% of ωB97M-V's).", "of_which_eV": {"zero-point": -0.2, "spin–orbit": 0.0}, "dissociation_energy_of_GeMe3(SiMe3)⁺_into_these_in_ωB97M-V_eV": 1.51}, {"dissociative ionisation": "e⁻ + GeMe3(SiMe3) → GeMe2(SiMe3) + CH3⁺ + 2 e⁻", "eV": {"ωB97M-V": 13.01, "PBE0-D3(BJ)": 13.17, "r²SCAN-D4": 13.15, "B2GP-PLYP-D3(BJ)": 13.0}, "agreement": "They agree on its sign, and span 0.17 eV (1% of ωB97M-V's).", "of_which_eV": {"zero-point": -0.16, "spin–orbit": 0.0}, "dissociation_energy_of_GeMe3(SiMe3)⁺_into_these_in_ωB97M-V_eV": 5.26}, {"dissociative attachment": "e⁻ + GeMe3(SiMe3) → GeMe2(SiMe3)⁻ + CH3", "eV": {"ωB97M-V": 1.91, "PBE0-D3(BJ)": 1.94, "r²SCAN-D4": 1.74, "B2GP-PLYP-D3(BJ)": 1.93}, "agreement": "They agree on its sign, and span 0.20 eV (10% of ωB97M-V's).", "of_which_eV": {"zero-point": -0.27, "spin–orbit": 0.0}}, {"dissociative attachment": "e⁻ + GeMe3(SiMe3) → GeMe2(SiMe3) + CH3⁻", "eV": {"ωB97M-V": 3.22, "PBE0-D3(BJ)": 3.25, "r²SCAN-D4": 3.12, "B2GP-PLYP-D3(BJ)": 3.28}, "agreement": "They agree on its sign, and span 0.16 eV (5% of ωB97M-V's).", "of_which_eV": {"zero-point": -0.23, "spin–orbit": 0.0}}, {"ion pair": "e⁻ + GeMe3(SiMe3) → GeMe2(SiMe3)⁺ + CH3⁻ + e⁻", "eV": {"ωB97M-V": 9.2, "PBE0-D3(BJ)": 9.27, "r²SCAN-D4": 9.24, "B2GP-PLYP-D3(BJ)": 9.29}, "agreement": "They agree on its sign, and span 0.09 eV (1% of ωB97M-V's).", "of_which_eV": {"zero-point": -0.23, "spin–orbit": 0.0}}]}, {"parts": [{"species": "GeMe3", "name": "trimethylgermanium", "spins": {"GeMe3": "doublet", "GeMe3⁺": "singlet", "GeMe3⁻": "singlet"}, "in_ωB97M-V_eV": {"adiabatic ionisation energy": 6.23, "adiabatic electron affinity": 1.22}}, {"species": "SiMe3", "name": "trimethylsilyl radical", "spins": {"SiMe3": "doublet", "SiMe3⁺": "singlet", "SiMe3⁻": "singlet"}, "in_ωB97M-V_eV": {"adiabatic ionisation energy": 6.05, "adiabatic electron affinity": 0.92}}], "thresholds": [{"bond dissociation energy at 0 K": "GeMe3(SiMe3) → GeMe3 + SiMe3", "eV": {"ωB97M-V": 3.28, "PBE0-D3(BJ)": 3.16, "r²SCAN-D4": 3.02, "B2GP-PLYP-D3(BJ)": 3.28}, "agreement": "They agree on its sign, and span 0.26 eV (8% of ωB97M-V's).", "of_which_eV": {"zero-point": -0.07, "spin–orbit": 0.0}}, {"dissociative ionisation": "e⁻ + GeMe3(SiMe3) → GeMe3⁺ + SiMe3 + 2 e⁻", "eV": {"ωB97M-V": 9.51, "PBE0-D3(BJ)": 9.42, "r²SCAN-D4": 9.39, "B2GP-PLYP-D3(BJ)": 9.53}, "agreement": "They agree on its sign, and span 0.14 eV (1% of ωB97M-V's).", "of_which_eV": {"zero-point": -0.08, "spin–orbit": 0.0}, "dissociation_energy_of_GeMe3(SiMe3)⁺_into_these_in_ωB97M-V_eV": 1.77}, {"dissociative ionisation": "e⁻ + GeMe3(SiMe3) → GeMe3 + SiMe3⁺ + 2 e⁻", "eV": {"ωB97M-V": 9.33, "PBE0-D3(BJ)": 9.39, "r²SCAN-D4": 9.32, "B2GP-PLYP-D3(BJ)": 9.44}, "agreement": "They agree on its sign, and span 0.12 eV (1% of ωB97M-V's).", "of_which_eV": {"zero-point": -0.09, "spin–orbit": 0.0}, "dissociation_energy_of_GeMe3(SiMe3)⁺_into_these_in_ωB97M-V_eV": 1.58}, {"dissociative attachment": "e⁻ + GeMe3(SiMe3) → GeMe3⁻ + SiMe3", "eV": {"ωB97M-V": 2.06, "PBE0-D3(BJ)": 2.06, "r²SCAN-D4": 1.89, "B2GP-PLYP-D3(BJ)": 2.12}, "agreement": "They agree on its sign, and span 0.23 eV (11% of ωB97M-V's).", "of_which_eV": {"zero-point": -0.15, "spin–orbit": 0.0}}, {"dissociative attachment": "e⁻ + GeMe3(SiMe3) → GeMe3 + SiMe3⁻", "eV": {"ωB97M-V": 2.36, "PBE0-D3(BJ)": 2.44, "r²SCAN-D4": 2.34, "B2GP-PLYP-D3(BJ)": 2.5}, "agreement": "They agree on its sign, and span 0.16 eV (7% of ωB97M-V's).", "of_which_eV": {"zero-point": -0.13, "spin–orbit": 0.0}}, {"ion pair": "e⁻ + GeMe3(SiMe3) → GeMe3⁻ + SiMe3⁺ + e⁻", "eV": {"ωB97M-V": 8.11, "PBE0-D3(BJ)": 8.29, "r²SCAN-D4": 8.19, "B2GP-PLYP-D3(BJ)": 8.28}, "agreement": "They agree on its sign, and span 0.18 eV (2% of ωB97M-V's).", "of_which_eV": {"zero-point": -0.16, "spin–orbit": 0.0}}]}], "notes": ["In ωB97M-V the lowest dissociative ionisation here is e⁻ + GeMe3(SiMe3) → GeMe2(SiMe3)⁺ + CH3 + 2 e⁻, at 9.25 eV. It's the lowest in the other methods too.", "In ωB97M-V the lowest dissociative attachment here is e⁻ + GeMe3(SiMe3) → GeMe2(SiMe3)⁻ + CH3, at 1.91 eV. It's the lowest in the other methods too."]}, "structures": [{"species": "GeMe3(SiMe3)", "spin": "singlet", "in_ωB97X-D3(BJ)": {"parts": [{"part": "Ge", "count": 1, "Hirshfeld_charge_e": 0.28}, {"part": "Me", "count": 3, "distances_Å": {"Ge–C": 1.962}, "Hirshfeld_charge_e": -0.1}, {"part": "SiMe3", "count": 1, "distances_Å": {"Ge–Si": 2.366}, "Hirshfeld_charge_e": 0.02}], "angles_degrees": {"C–Ge–C": [108], "C–Ge–Si": [111]}, "zero_point_energy_eV": 6.05, "atoms_Å": "Ge 0.000 0.000 0.000; C 1.416 -1.293 -0.415; H 0.985 -2.282 -0.635; H 2.108 -1.401 0.435; H 1.998 -0.969 -1.291; C -1.013 -0.673 1.539; H -0.365 -0.768 2.424; H -1.440 -1.664 1.318; H -1.840 0.009 1.791; C -1.213 0.094 -1.539; H -2.042 0.792 -1.342; H -1.643 -0.897 -1.755; H -0.679 0.441 -2.437; C -0.458 3.318 0.930; Si 0.921 2.128 0.470; C 2.129 1.985 1.902; C 1.822 2.770 -1.048; H -0.059 4.322 1.152; H -1.185 3.419 0.108; H -1.004 2.967 1.820; H 1.628 1.607 2.807; H 2.951 1.293 1.659; H 2.573 2.965 2.146; H 2.264 3.762 -0.858; H 2.636 2.088 -1.344; H 1.136 2.864 -1.905"}}, {"species": "GeMe3(SiMe3)⁺", "spin": "doublet", "⟨S²⟩_in_ωB97M-V": 0.75, "starts_relaxed": {"by the learned potential": 24, "by DFT": 2}, "in_ωB97X-D3(BJ)": {"parts": [{"part": "Ge", "count": 1, "Hirshfeld_charge_e": 0.45, "Hirshfeld_spin": 0.34}, {"part": "Me", "count": 3, "distances_Å": {"Ge–C": 1.933}, "Hirshfeld_charge_e": 0.02, "Hirshfeld_spin": 0.06}, {"part": "SiMe3", "count": 1, "distances_Å": {"Ge–Si": 2.636}, "Hirshfeld_charge_e": 0.49, "Hirshfeld_spin": 0.49}], "angles_degrees": {"C–Ge–C": [116], "C–Ge–Si": [101]}, "zero_point_energy_eV": 6.041, "atoms_Å": "Ge 0.000 0.000 0.000; C -0.951 -0.568 1.584; H -0.334 -0.300 2.459; H -1.919 -0.055 1.673; H -1.104 -1.656 1.595; C -0.027 1.894 -0.383; H 0.537 2.405 0.415; H -1.052 2.291 -0.384; H 0.457 2.114 -1.344; C 1.651 -0.928 -0.385; H 1.992 -0.734 -1.412; H 1.548 -2.010 -0.225; H 2.420 -0.545 0.308; C -3.218 -0.313 -1.350; Si -1.566 -0.932 -1.904; C -1.282 -2.752 -1.750; C -0.846 -0.114 -3.397; H -3.241 0.782 -1.252; H -3.532 -0.771 -0.401; H -3.961 -0.593 -2.119; H -1.529 -3.129 -0.747; H -1.949 -3.262 -2.469; H -0.247 -3.030 -1.998; H -0.965 0.979 -3.366; H 0.217 -0.361 -3.535; H -1.390 -0.486 -4.285"}}], "run_times": ["ωB97X-D3(BJ) relaxations of a neutral species, with its vibrations, and its single points in four functionals and with spin–orbit coupling, and its ions at that structure, its Hartree–Fock orbitals and its dipole in small fields, in PySCF, 2 runs (22 to 26 atoms): 1,161 to 1,325 s each on 8 vCPUs (AMD EPYC).", "search over the ions' shapes, conformers and spins, with the learned potential OrbMol-v2, 5 runs (4 to 26 atoms): 24 to 85 s each on 4 vCPUs (AMD EPYC, Intel Xeon).", "ωB97X-D3(BJ) relaxations of a cation, with its vibrations, and its single points in four functionals and with spin–orbit coupling, in PySCF, 2 runs (22 to 26 atoms): 875 to 2,124 s each on 8 vCPUs (AMD EPYC).", "ωB97X-D3(BJ) relaxations of an anion, in PySCF (26 atoms): 543 s on 8 vCPUs (AMD EPYC).", "search over shapes, conformers and spins, with the learned potential OrbMol-v2 (22 atoms): 27 s on 4 vCPUs (Intel Xeon).", "ωB97X-D3(BJ) relaxations of an anion, with its vibrations, and its single points in four functionals and with spin–orbit coupling, in PySCF (22 atoms): 780 s on 8 vCPUs (AMD EPYC).", "ωB97X-D3(BJ) relaxations of a neutral species, with its vibrations, and its single points in four functionals and with spin–orbit coupling, and its ions at that structure, its Hartree–Fock orbitals and its dipole in small fields, in PySCF, 3 runs (4 to 13 atoms): 35 to 501 s each on 4 vCPUs (AMD EPYC).", "ωB97X-D3(BJ) relaxations of a cation, with its vibrations, and its single points in four functionals and with spin–orbit coupling, in PySCF, 3 runs (4 to 13 atoms): 17 to 263 s each on 4 vCPUs (AMD EPYC).", "ωB97X-D3(BJ) relaxations of an anion, with its vibrations, and its single points in four functionals and with spin–orbit coupling, in PySCF, 3 runs (4 to 13 atoms): 29 to 331 s each on 4 vCPUs (AMD EPYC)."]}